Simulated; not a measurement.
{"formula": "C5H12BrNO", "space_group": "P2_1/m", "property": "electric field gradients and quadrupole couplings", "method": {"name": "r²SCAN+rVV10", "program": "dft", "known_error": "In our tests on 74 crystals, 83 quadrupole couplings of various elements lay typically 10% from the measured ones, and within 25% four times in five, though small ones can be far off."}, "notes": ["The gradients are for atoms at rest. Vzz is the tensor's principal value of largest size. A coupling is the size of eQVzz/h, for the isotope's tabulated quadrupole moment Q (Stone, IAEA, INDC(NDS)-0833, 2021). A site's number counts its element's sites in the structure's order.", "Our tests had no ²H, and no ¹⁴N in a molecule. Where water or a CH₃, NH₃ or NH₄ group turns, a measured coupling is an average, and can be far smaller.", "The remaining notes are on the crystal's structure and ground state.", "In a crystal of molecules, the gap in r²SCAN+rVV10 was typically 35 to 45% narrower than by G₀W₀ in our tests."], "caution": "Some of these results are doubtful; see the notes after them.", "structure": {"cell": {"a": 7.216, "b": 7.213, "c": 7.3, "beta": 92.77}, "sites": [["C", "2e", 0.0567, 0.25, 0.197], ["C", "4f", 0.2399, 0.5795, 0.8255], ["C", "4f", 0.442, 0.5891, 0.7799], ["H", "2e", 0.0627, 0.25, 0.0481], ["H", "2e", 0.8547, 0.25, 0.3872], ["H", "4f", 0.1216, 0.1254, 0.2548], ["H", "4f", 0.1694, 0.0393, 0.7608], ["H", "4f", 0.2246, 0.5752, 0.9737], ["H", "4f", 0.4545, 0.5908, 0.6305], ["H", "4f", 0.4842, 0.5321, 0.1654], ["O", "2e", 0.4715, 0.25, 0.1418], ["N", "2e", 0.8586, 0.25, 0.2431], ["Br", "2e", 0.8411, 0.25, 0.6794]], "relaxed_in": "r²SCAN+rVV10", "starting_structure": "a measured one from the Crystallography Open Database"}, "values": {"sites": {"C1": {"Vzz_1e21_V_per_m2": 4.1, "asymmetry": 0.11}, "C2": {"Vzz_1e21_V_per_m2": 3.72, "asymmetry": 0.18}, "C3": {"Vzz_1e21_V_per_m2": 3.74, "asymmetry": 0.35}, "H1": {"Vzz_1e21_V_per_m2": 2.71, "asymmetry": 0.07, "isotope": "2H", "quadrupole_coupling_size_MHz": 0.187, "highest_NQR_line_MHz": 0.144}, "H2": {"Vzz_1e21_V_per_m2": 2.15, "asymmetry": 0.01, "isotope": "2H", "quadrupole_coupling_size_MHz": 0.148, "highest_NQR_line_MHz": 0.112}, "H3": {"Vzz_1e21_V_per_m2": 2.64, "asymmetry": 0.08, "isotope": "2H", "quadrupole_coupling_size_MHz": 0.183, "highest_NQR_line_MHz": 0.141}, "H4": {"Vzz_1e21_V_per_m2": 2.58, "asymmetry": 0.07, "isotope": "2H", "quadrupole_coupling_size_MHz": 0.178, "highest_NQR_line_MHz": 0.137}, "H5": {"Vzz_1e21_V_per_m2": 2.59, "asymmetry": 0.07, "isotope": "2H", "quadrupole_coupling_size_MHz": 0.179, "highest_NQR_line_MHz": 0.137}, "H6": {"Vzz_1e21_V_per_m2": 2.57, "asymmetry": 0.07, "isotope": "2H", "quadrupole_coupling_size_MHz": 0.178, "highest_NQR_line_MHz": 0.137}, "H7": {"Vzz_1e21_V_per_m2": 2.69, "asymmetry": 0.09, "isotope": "2H", "quadrupole_coupling_size_MHz": 0.186, "highest_NQR_line_MHz": 0.143}, "O": {"Vzz_1e21_V_per_m2": -19.2, "asymmetry": 0.83, "isotope": "17O", "quadrupole_coupling_size_MHz": 11.9, "highest_NQR_line_MHz": 3.23}, "N": {"Vzz_1e21_V_per_m2": -2.65, "asymmetry": 0.0, "isotope": "14N", "quadrupole_coupling_size_MHz": 1.31, "highest_NQR_line_MHz": 0.984}, "Br": {"Vzz_1e21_V_per_m2": 6.28, "asymmetry": 0.1, "Vzz_axis": "towards a neighbouring H", "isotope": "79Br", "quadrupole_coupling_size_MHz": 46.9, "highest_NQR_line_MHz": 23.5}}}, "ground_state": {"method": "r²SCAN+rVV10", "program": "dft", "energy_above_hull_meV_per_atom": 155, "magnetic_order": "none"}, "notes_on_the_results": {"notes": ["By Löwdin's projections, Br's p orbital along the axis of Vzz holds 1.85 electrons, and the two across it 1.93 each on average. These counts move charge from anions to cations, so they compare only between sites with like neighbours, and to about 0.03 electron. In our tests an imbalance of under 0.2 electron followed the gradient poorly.", "Where the asymmetry is near 1, Vzz's sign and axis say little.", "The remaining notes are on the crystal's structure and ground state.", "Its volume ends 5% smaller than in the measured structure from which it began. The calculation leaves out thermal and zero-point expansion."]}, "run_times": {"this_property": ["r²SCAN+rVV10 single point with electric field gradients (40 atoms, 96 k-points): 9 s on 16 vCPUs (AMD EPYC).", "r²SCAN+rVV10 single point (40 atoms, 96 k-points): 15 s on 16 vCPUs (Intel Xeon).", "Together these used 6.4 vCPU-minutes."]}}